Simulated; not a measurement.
{"title": "On ScF₃(100) at its fivefold site, one Sc atom takes 1 acac in exchange for the surface's halide", "sort": "ligand exchange", "process": "A model of a step in thermal atomic layer etching. Materials and reagents are varied systematically, so this pair needn't be a known or workable etch.", "surface": "ScF₃(100) at its fivefold site. The reacting atom is one of the top Sc atoms, chosen for its low coordination. It starts with 5 F as neighbours, of which no F is terminal.", "notation": "Each energy is that of its equation's right side less the left, so it's negative where energy is released. What isn't in square brackets is a gas. acac is acetylacetonate.", "series": [{"series": "On fluorides and fluorinated surfaces, a metal atom takes 1 acac in exchange for the surface's halide", "what_changes": "the surface", "here": "ScF₃(100) at its fivefold site"}, {"series": "On ScF₃(100) at its fivefold site, one Sc atom takes 1 of an anionic ligand in exchange for the surface's halide", "what_changes": "the ligand", "here": "acac"}, {"series": "On ScF₃(100) at its fivefold site, one Sc atom takes one acac after another", "what_changes": "their number", "here": 1}], "method": {"slab": "The slab was cut from the crystal, at r²SCAN+rVV10's lattice, as a stoichiometric and nonpolar one whose ending the learned potential PET-MAD chose. Both its sides were relaxed in r²SCAN+rVV10 before its lowest atoms were held. For this record DFT relaxed all but the 35 held atoms of the slab's 120 (Sc₃₀F₉₀), in a periodic cell of 12.72 by 12.72 Å at 90° (1.62 nm²) that is 32.5 Å high.", "dft": "Plane-wave PAW DFT in our DFT code, with a cutoff of 570 eV (around which the plane waves fade out), the Γ point alone, Gaussian smearing of 0.02 eV and a dipole correction. Each gas is one molecule in a box, at the same cutoff. Structures were converged on r²SCAN+rVV10's own forces, to 0.03 eV/Å unless a doubt says otherwise, by our optimiser, in which a learned potential only chooses the next point. Each energy is then a single point with a search for lower electronic states, magnetic ones included. The values in HSE06-D3(BJ), rev-vdW-DF2, RPBE and ωB97M-V are such single points on r²SCAN+rVV10's structures, and not those methods' own minima or saddles. RPBE has no dispersion term, so can put a state that dispersion binds, as it does a large adsorbed molecule, far too high.", "search": "Each changed surface was searched with the potential PET-MAD-S 1.6, learned from r²SCAN without spin, with D3(BJ) added, in 144 to 528 relaxations from random starts, short hot dynamics, ligands placed anew and hops of anions. Only forms in which every ligand is whole and bonded to the reacting atom, and no other metal atom has moved by over 1.6 Å, were counted. Those counts include a deeper search, from new starts and with more moves of anions, for the surface without its Sc atom and 3 F. The vacancy was also searched without the limit on moves. More starts were then made from these states' forms and their relatives' (with other ligands, or more or fewer, on this slab or a like one), and most were first relaxed and ranked with a second learned potential. Such a start led DFT to the given form of [the surface without its Sc atom and 3 F] and [the surface without its Sc atom and 3 F, with its other metal atoms free to change sites]. This record's counts and times leave out that ranking, and the starts that weren't kept. Molecules' shapes and spins were searched with the learned potential OrbMol-v2. DFT relaxed the lowest one or few of each, and its own lowest is given. A lower form may exist.", "crystal": "The bulk crystal is ScF₃ in the space group Pm-3m, relaxed in r²SCAN+rVV10, with a 5×5×5 mesh of k-points."}, "known_errors": ["This sort missed our check against the temperatures at which chlorosilanes and TiCl₄ begin to etch fluoride powders, which tests only an order. Over 17 cases, the energy of an atom's whole removal from one flat face in r²SCAN+rVV10 put 28 of 38 like pairs (74%) in the measured order, where the mark was 75% and chance gives 50%. Those cases rest on seven slabs, and no other ligand or sort of surface was tested.", "A search with twice the effort and another seed led DFT to a form of one of the changed surfaces over 0.1 eV lower in 11 of 46 repeated cases (by up to 1.33 eV). Those repeats were made without any deeper search. On halides, slabs with 1.5 to 2.1 times the atoms changed 12 cases' energies by 0.076 eV on average (2.1% of their mean size), and by at most 0.22. VASP, on the same structures and where it found the same total moments, changed 26 cases' energies by 0.035 eV on average (1.3% of their mean size), and by at most 0.18. A finer k-mesh changed 24 cases' energies by 0.007 eV on average (0.2% of their mean size), and by at most 0.08.", "With two or more ligands on the atom, one search alone can miss a far lower form. ", "Molecules and crystals passed our check of the changes between like cases, against measured or tabulated enthalpies, which include the vibrations that these energies lack. r²SCAN+rVV10's mean errors, with their shares of the enthalpies' mean size, were 0.17 eV (5%) for 19 sublimations of halides, 0.10 eV (9%) for 13 gaseous dimers and adducts, 0.31 eV (33%) for 9 gas reactions that each exchange two to four F for Cl (half of it from InF₃ alone) and 0.33 eV (35%) for 4 reactions that form gaseous acetylacetonates. In the first two groups its values mostly lie above the enthalpies. On r²SCAN+rVV10's structures the four shares were 4, 8, 50 and 52% in HSE06-D3(BJ); 11, 10, 39 and 46% in rev-vdW-DF2; 43, 42, 41 and 53% in RPBE; 4, 5, 35 and 24% in ωB97M-V.", "Energies are electronic ones, extrapolated to no smearing, with no zero-point, thermal or entropy terms and no spin–orbit coupling. They hold for this slab and coverage, and the slab's size wasn't varied for this case.", "These are differences between minima. No barrier was calculated, nor any decomposition of the ligands, and each gas is the one written molecule, though some would condense or form larger ones."], "doubts": ["Some of these results are doubtful; see the notes after them."], "values": [{"quantity": "energy to take up the last ligand from its acid", "definition": "[the starting surface] + Hacac → [the surface with 1 acac on its Sc atom and 1 F fewer] + HF", "eV": {"r²SCAN+rVV10": -0.88, "HSE06-D3(BJ)": -0.93, "rev-vdW-DF2": -0.73, "RPBE": -0.15, "ωB97M-V": -0.99}, "agreement": "The 4 methods with dispersion agree on the sign, and span 0.26 eV, or 30% of r²SCAN+rVV10's value. RPBE, without dispersion, has the same sign as r²SCAN+rVV10."}, {"quantity": "energy for the atom to leave with its ligands", "definition": "[the surface with 1 acac on its Sc atom and 1 F fewer] → [the surface without its Sc atom and 3 F] + ScF₂(acac)", "eV": {"r²SCAN+rVV10": 5.01, "HSE06-D3(BJ)": 5.52, "rev-vdW-DF2": 4.69, "RPBE": 4.06, "ωB97M-V": 5.12}, "agreement": "The 4 methods with dispersion agree on the sign, and span 0.83 eV, or 17% of r²SCAN+rVV10's value. RPBE, without dispersion, has the same sign as r²SCAN+rVV10."}, {"quantity": "energy for the atom to leave as its plain halide", "definition": "[the starting surface] → [the surface without its Sc atom and 3 F] + ScF₃", "eV": {"r²SCAN+rVV10": 5.04, "HSE06-D3(BJ)": 5.53, "rev-vdW-DF2": 4.78, "RPBE": 4.57, "ωB97M-V": 5.09}, "agreement": "The 4 methods with dispersion agree on the sign, and span 0.75 eV, or 15% of r²SCAN+rVV10's value. RPBE, without dispersion, has the same sign as r²SCAN+rVV10."}, {"quantity": "energy of the whole removal from this site", "definition": "[the starting surface] + Hacac → [the surface without its Sc atom and 3 F] + ScF₂(acac) + HF", "eV": {"r²SCAN+rVV10": 4.13, "HSE06-D3(BJ)": 4.59, "rev-vdW-DF2": 3.97, "RPBE": 3.91, "ωB97M-V": 4.13}, "agreement": "The 4 methods with dispersion agree on the sign, and span 0.62 eV, or 15% of r²SCAN+rVV10's value. RPBE, without dispersion, has the same sign as r²SCAN+rVV10."}, {"quantity": "energy of the vacancy's healing", "definition": "[the surface without its Sc atom and 3 F] → [the surface without its Sc atom and 3 F, with its other metal atoms free to change sites]", "eV": {"r²SCAN+rVV10": -0.47, "HSE06-D3(BJ)": -0.46, "rev-vdW-DF2": -0.44, "ωB97M-V": -0.5}}, {"quantity": "energy of the whole removal from the bulk crystal", "definition": "[one Sc atom's share of the bulk crystal] + Hacac → ScF₂(acac) + HF", "eV": {"r²SCAN+rVV10": 2.86, "HSE06-D3(BJ)": 2.76, "rev-vdW-DF2": 2.45, "RPBE": 1.81, "ωB97M-V": 2.82}, "agreement": "The 4 methods with dispersion agree on the sign, and span 0.41 eV, or 14% of r²SCAN+rVV10's value. RPBE, without dispersion, has the same sign as r²SCAN+rVV10."}, {"quantity": "energy to take up the last ligand from another reagent", "definition": "[the starting surface] + Sn(acac)₂ → [the surface with 1 acac on its Sc atom and 1 F fewer] + SnF(acac)", "eV": {"r²SCAN+rVV10": -1.11, "HSE06-D3(BJ)": -1.16, "rev-vdW-DF2": -0.99, "RPBE": -0.72, "ωB97M-V": -1.14}, "agreement": "The 4 methods with dispersion agree on the sign, and span 0.17 eV, or 15% of r²SCAN+rVV10's value. RPBE, without dispersion, has the same sign as r²SCAN+rVV10."}, {"quantity": "energy of the whole removal from this site by that reagent", "definition": "[the starting surface] + Sn(acac)₂ → [the surface without its Sc atom and 3 F] + ScF₂(acac) + SnF(acac)", "eV": {"r²SCAN+rVV10": 3.91, "HSE06-D3(BJ)": 4.36, "rev-vdW-DF2": 3.7, "RPBE": 3.34, "ωB97M-V": 3.98}, "agreement": "The 4 methods with dispersion agree on the sign, and span 0.66 eV, or 17% of r²SCAN+rVV10's value. RPBE, without dispersion, has the same sign as r²SCAN+rVV10."}], "notes": ["The energies of leaving and removal are to the vacancy at the atom's own site. Adding the energy of healing gives them once its neighbours have moved. The healed form includes a wider rearrangement of the slab."], "states": {"about": "All of these are r²SCAN+rVV10's, unless a key names another method. An atom's number is its place in the cell, and a bonded neighbour is any atom within about 1.3 times the sum of the covalent radii. A slab's gap and edges are those of the whole thin slab at its k-points, surface states and underside included, so they aren't the material's own. Where a molecule has no bound empty level, its LUMO is a state of its box. The dipole is the whole cell's, and is positive where its positive end is on top. Numbers differ from state to state. Positions are those of the reacting atom, its ligands and their bonded neighbours, or of the atoms around a vacancy, with the vacuum along +z.", "each": [{"state": "the starting surface", "formula": "Sc₃₀F₉₀", "bonded_neighbours_Å": {"Sc23": "F70 1.92, F97 1.98, F98 1.99, F99 1.99, F92 1.99"}, "bonds_that_tie_it_to_the_surface_Å": {"Sc23": [1.92, 1.98, 1.99, 1.99, 1.99]}, "bader_charges_e": {"Sc23": 2.27}, "gap_eV": {"r²SCAN+rVV10": 5.96, "HSE06-D3(BJ)": 7.66}, "band_edges_from_the_vacuum_eV": {"r²SCAN+rVV10": {"highest_filled": -10.08, "lowest_empty": -4.12}, "HSE06-D3(BJ)": {"highest_filled": -11.18, "lowest_empty": -3.52}}, "dipole_e_Å": 0.01, "positions_Å": "Sc23 8.91 1.27 15.91; F70 8.82 1.41 13.99; F92 10.78 0.63 16.08; F97 9.55 3.12 16.28; F98 7.06 1.87 16.30; F99 8.31 -0.61 16.11"}, {"state": "the surface with 1 acac on its Sc atom and 1 F fewer", "formula": "Sc₃₀C₅H₇O₂F₈₉", "other_starts_relaxed_by_dft_lie_higher_by_eV": [0.06, 0.38], "bonded_neighbours_Å": {"Sc23": "O126 2.01, F98 2.02, F70 2.02, F92 2.03, F97 2.04, F99 2.06"}, "bonds_that_tie_it_to_the_surface_Å": {"Sc23": [2.02, 2.02, 2.03, 2.04, 2.06]}, "ligands'_bonds_to_metal_atoms_Å": ["acac: O120–Sc24 1.97, O126–Sc23 2.01"], "rise_from_its_starting_place_Å": 0.08, "bader_charges_e": {"Sc23": 2.27, "O120": -1.27, "O126": -1.27, "sum over the ligands": -0.61}, "gap_eV": {"r²SCAN+rVV10": 3.53, "HSE06-D3(BJ)": 4.38}, "band_edges_from_the_vacuum_eV": {"r²SCAN+rVV10": {"highest_filled": -6.67, "lowest_empty": -3.14}, "HSE06-D3(BJ)": {"highest_filled": -7.13, "lowest_empty": -2.75}}, "dipole_e_Å": 1.07, "positions_Å": "Sc23 8.90 1.19 15.98; Sc24 7.64 -2.49 16.22; F70 8.86 1.50 13.98; F92 10.83 0.57 15.80; F97 9.56 3.10 16.22; F98 7.00 1.88 16.11; F99 8.22 -0.70 15.53; O120 7.82 -1.99 18.11; C121 8.21 -1.86 19.32; C122 7.93 -3.03 20.21; C123 8.86 -0.73 19.83; C124 9.20 0.44 19.12; C125 9.96 1.52 19.81; O126 8.91 0.62 17.90; H127 8.26 -2.86 21.24; H128 8.43 -3.91 19.81; H129 6.86 -3.24 20.20; H130 9.13 -0.77 20.87; H131 9.91 1.45 20.89; H132 9.62 2.50 19.47; H133 11.01 1.41 19.51"}, {"state": "Hacac", "formula": "C₅H₈O₂", "bonded_neighbours_Å": {"H1": "O8 1.03"}, "bader_charges_e": {"H1": 0.65, "O8": -1.2}}, {"state": "HF", "formula": "HF", "bonded_neighbours_Å": {"H1": "F2 0.92"}, "bader_charges_e": {"H1": 0.72, "F2": -0.72}}, {"state": "the surface without its Sc atom and 3 F", "formula": "Sc₂₉F₈₇", "other_starts_relaxed_by_dft_lie_higher_by_eV": [0.4, 0.5, 0.62, 0.79], "bonded_neighbours_Å": {"Sc13": "F39 1.91, F69 2.00, F68 2.00, F70 2.00, F61 2.01", "Sc25": "F100 1.99, F109 2.03, F77 2.04, F90 2.04, F99 2.08, F101 2.21", "Sc23": "F97 2.00, F108 2.01, F95 2.02, F71 2.03, F92 2.11, F96 2.16", "Sc24": "F74 1.98, F98 2.00, F94 2.00, F108 2.13, F97 2.13, F99 2.14", "Sc28": "F86 2.00, F105 2.01, F106 2.03, F89 2.04, F109 2.11, F100 2.14", "F95": "Sc23 2.02, Sc22 2.11", "F90": "Sc25 2.04, Sc29 2.09"}, "gap_eV": {"r²SCAN+rVV10": 5.6, "HSE06-D3(BJ)": 7.32}, "dipole_e_Å": 0.18, "positions_Å": "Sc13 8.92 1.25 11.89; Sc23 7.74 -3.77 15.88; Sc24 6.18 -6.68 15.83; Sc25 3.96 2.60 15.89; Sc28 1.01 4.07 15.81; F90 2.55 1.25 15.30; F95 9.05 -5.18 15.27"}, {"state": "ScF₂(acac)", "formula": "ScC₅H₇O₂F₂", "bonded_neighbours_Å": {"Sc1": "F3 1.85, F2 1.85, O4 2.04, O10 2.04"}, "bader_charges_e": {"Sc1": 2.14, "F2": -0.73, "F3": -0.73, "O4": -1.26, "O10": -1.26}, "homo_lumo_gap_eV": {"r²SCAN+rVV10": 3.73, "HSE06-D3(BJ)": 4.56}, "positions_Å": "Sc1 7.58 9.05 7.43; F2 7.74 10.88 7.18; F3 6.06 8.24 6.77; O4 9.29 8.04 6.95; C5 10.12 7.40 7.68; C6 11.27 6.78 6.96; C7 10.00 7.26 9.07; C8 8.96 7.80 9.83; C9 8.93 7.60 11.31; O10 8.00 8.49 9.35; H11 11.94 6.24 7.62; H12 11.83 7.56 6.43; H13 10.89 6.11 6.19; H14 10.77 6.70 9.58; H15 9.78 7.02 11.68; H16 8.00 7.09 11.58; H17 8.91 8.57 11.81"}, {"state": "ScF₃", "formula": "ScF₃", "bonded_neighbours_Å": {"Sc1": "F3 1.84, F4 1.84, F2 1.84"}, "bader_charges_e": {"Sc1": 2.16, "F4": -0.72}}, {"state": "the surface without its Sc atom and 3 F, with its other metal atoms free to change sites", "formula": "Sc₂₉F₈₇", "other_starts_relaxed_by_dft_lie_higher_by_eV": [0.77, 0.79, 0.99, 1.0, 1.0, 1.1, 1.26], "bonded_neighbours_Å": {"Sc29": "F69 1.92, F96 1.96, F97 2.02, F91 2.02, F95 2.12", "F95": "Sc22 2.11, Sc29 2.12", "F69": "Sc29 1.92, Sc13 2.10", "F97": "Sc29 2.02, Sc23 2.17", "F96": "Sc29 1.96, Sc25 2.12", "F91": "Sc29 2.02, Sc26 2.12", "Sc26": "F81 1.95, F103 2.03, F104 2.04, F98 2.08, F109 2.09, F91 2.12", "Sc21": "F63 1.96, F105 2.04, F93 2.07, F107 2.10, F108 2.10, F92 2.10"}, "gap_eV": {"r²SCAN+rVV10": 5.53, "HSE06-D3(BJ)": 7.13}, "dipole_e_Å": 1.14}, {"state": "Sn(acac)₂", "formula": "SnC₁₀H₁₄O₄", "bonded_neighbours_Å": {"Sn1": "O8 2.15, O22 2.15, O2 2.26, O16 2.26"}, "bader_charges_e": {"Sn1": 1.45, "O22": -1.25}}, {"state": "SnF(acac)", "formula": "SnC₅H₇O₂F", "bonded_neighbours_Å": {"Sn1": "F2 1.96, O9 2.13, O3 2.13"}, "bader_charges_e": {"Sn1": 1.44, "F2": -0.76, "O9": -1.25}}]}, "notes_on_the_results": {"doubts": ["In the surface without its Sc atom and 3 F, 3 atoms that lay over 6 Å from the site have moved by over 0.9 Å, so its energy includes a wider rearrangement, and may depend on the cell.", "Against the bulk crystal the vacancy costs 1.28 eV in r²SCAN+rVV10 but 1.83 in HSE06-D3(BJ), so its form may be peculiar to the former."]}, "run_times": ["r²SCAN+rVV10 relaxation in our DFT code, with the learned potential PET-MAD choosing the steps, 18 runs (116 to 133 atoms): 44 to 148 s each on 16 vCPUs (AMD EPYC, AMD EPYC 9755, Intel Xeon).", "r²SCAN+rVV10 single point in our DFT code, with a search for lower electronic states, 18 runs (116 to 133 atoms): 87 to 291 s each on 16 vCPUs (AMD EPYC, AMD EPYC 9755, Intel Xeon).", "search for low forms with the learned potential PET-MAD and D3(BJ), 3 runs (116 to 133 atoms): 1,313 to 2,608 s each on 16 vCPUs (AMD EPYC, Intel Xeon).", "search for low forms with the learned potential PET-MAD and D3(BJ), 3 runs (116 to 120 atoms): 1,536 to 3,007 s each on 32 vCPUs (AMD EPYC).", "rev-vdW-DF2 single point in our DFT code, with a search for lower electronic states, 4 runs (116 to 133 atoms): 55 to 226 s each on 16 vCPUs (AMD EPYC, AMD EPYC 9755, Intel Xeon).", "RPBE single point in our DFT code, with a search for lower electronic states, 4 runs (116 to 133 atoms): 38 to 95 s each on 16 vCPUs (AMD EPYC, AMD EPYC 9755).", "HSE06-D3(BJ) single point in our DFT code, with a search for lower electronic states, 3 runs (116 to 120 atoms): 18 to 24 s each on one H100.", "ωB97M-V single point in our DFT code, with a search for lower electronic states (120 atoms): 54 s on one H200.", "HSE06-D3(BJ) single point in our DFT code, with a search for lower electronic states (133 atoms): 1,057 s on 16 vCPUs (Intel Xeon).", "a run of our DFT code that needed more memory (133 atoms): 1,104 s on 16 vCPUs (AMD EPYC).", "ωB97M-V single point in our DFT code, with a search for lower electronic states (133 atoms): 2,993 s on 32 vCPUs (AMD EPYC 9755).", "search for a molecule's low forms with the learned potential OrbMol-v2, 6 runs (2 to 29 atoms): 13 to 932 s each on 8 vCPUs (AMD EPYC).", "r²SCAN+rVV10 relaxation of a molecule in our DFT code, with the learned potential OrbMol-v2 choosing the steps, 6 runs (2 to 29 atoms): 12 to 823 s each on 16 vCPUs (AMD EPYC).", "r²SCAN+rVV10 single point of a molecule in our DFT code, with a search for lower electronic states, 4 runs (2 to 16 atoms): 32 to 53 s each on 8 vCPUs (AMD EPYC).", "rev-vdW-DF2 single point of a molecule in our DFT code, with a search for lower electronic states, 4 runs (2 to 16 atoms): 18 to 34 s each on 8 vCPUs (AMD EPYC).", "RPBE single point of a molecule in our DFT code, with a search for lower electronic states, 4 runs (2 to 16 atoms): 9 to 20 s each on 8 vCPUs (AMD EPYC).", "HSE06-D3(BJ) single point of a molecule in our DFT code, with a search for lower electronic states, 3 runs (15 to 29 atoms): 13 to 19 s each on one H200.", "ωB97M-V single point of a molecule in our DFT code, with a search for lower electronic states, 3 runs (15 to 29 atoms): 21 to 29 s each on one H200.", "HSE06-D3(BJ) single point of a molecule in our DFT code, with a search for lower electronic states, 2 runs (2 to 4 atoms): 19 to 24 s each on 8 vCPUs (AMD EPYC).", "ωB97M-V single point of a molecule in our DFT code, with a search for lower electronic states, 2 runs (2 to 4 atoms): 60 to 66 s each on 8 vCPUs (AMD EPYC).", "ωB97M-V single point in our DFT code, with a search for lower electronic states, 2 runs (116 atoms): 52 to 58 s each on one H100.", "r²SCAN+rVV10 single point of a molecule in our DFT code, with a search for lower electronic states, 2 runs (17 to 29 atoms): 47 to 50 s each on 16 vCPUs (AMD EPYC).", "rev-vdW-DF2 single point of a molecule in our DFT code, with a search for lower electronic states, 2 runs (17 to 29 atoms): 32 to 57 s each on 16 vCPUs (AMD EPYC, AMD EPYC 9755).", "RPBE single point of a molecule in our DFT code, with a search for lower electronic states, 2 runs (17 to 29 atoms): 17 to 30 s each on 16 vCPUs (AMD EPYC, Intel Xeon).", "HSE06-D3(BJ) single point of a molecule in our DFT code, with a search for lower electronic states (17 atoms): 85 s on 16 vCPUs (Intel Xeon).", "ωB97M-V single point of a molecule in our DFT code, with a search for lower electronic states (17 atoms): 397 s on 16 vCPUs (AMD EPYC).", "r²SCAN+rVV10 single point of the bulk crystal in our DFT code, with a search for lower electronic states (4 atoms): 5 s on 16 vCPUs (AMD EPYC).", "rev-vdW-DF2 single point of the bulk crystal in our DFT code, with a search for lower electronic states (4 atoms): 4 s on 16 vCPUs (AMD EPYC).", "RPBE single point of the bulk crystal in our DFT code, with a search for lower electronic states (4 atoms): 5 s on 16 vCPUs (AMD EPYC).", "HSE06-D3(BJ) single point of the bulk crystal in our DFT code, with a search for lower electronic states (4 atoms): 13 s on one H200.", "ωB97M-V single point of the bulk crystal in our DFT code, with a search for lower electronic states (4 atoms): 16 s on one H200."]}